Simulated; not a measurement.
{"formula": "ZnBeTe2", "space_group": "Pmn2_1", "property": "second-order optical susceptibility", "method": {"name": "r²SCAN perturbation theory to third order, for the electrons at low frequency with the ions held, on the structure from r²SCAN+rVV10", "program": "The DFT code, with our own scripts for the figures over directions", "known_error": "In our tests on 17 crystals with gaps over 1.5 eV in r²SCAN, a main entry was typically 15% from the one measured with infrared light and at worst 3 times it, in NaNO₂, and small entries were far rougher."}, "notes": ["The response has local fields but no excitons, and keeps r²SCAN's own gap, which is about 2.2 eV on its k-mesh, though a mesh can miss the band edges.", "d is half of χ⁽²⁾, in Voigt's notation with x, y and z along a, b and c. Symmetry, and Kleinman's at low frequency, gives the entries that aren't listed, and all change sign in the inverted crystal.", "A powder's d is Kurtz and Perry's root mean square over orientations, which ignores phase matching. The largest d is a size, without its sign.", "Miller's ratio is the powder's d over the cube of the mean linear susceptibility.", "The values leave out spin–orbit coupling.", "The remaining notes are on the crystal's structure and ground state.", "The gap in r²SCAN+rVV10 is typically 20 to 30% too narrow, by our tests.", "With spin–orbit coupling a gap in r²SCAN+rVV10 is usually too narrow, so it needn't be nearer the real one than the gap without."], "structure": {"cell": {"a": 4.121, "b": 7.19, "c": 6.796}, "sites": [["Zn", "2a", 0, 0.0901, 0], ["Be", "2a", 0, 0.4222, 0.4972], ["Te", "2a", 0, 0.1013, 0.3837], ["Te", "2a", 0, 0.4316, 0.8623]], "relaxed_in": "r²SCAN+rVV10", "starting_structure": "a calculated one from the Alexandria database"}, "values": {"powder_d_pm_per_V": 14.3, "largest_d_with_pump_and_harmonic_polarised_alike_pm_per_V": 32.6, "light_polarised_for_that_d": "along c", "d_pm_per_V": {"d33": 32.6, "d32": -10.2, "d31": -9.27}, "refractive_indices_for_light_polarised": {"along a": 2.681, "along b": 2.715, "along c": 2.703}, "miller_ratio_pm_per_V": 0.058}, "ground_state": {"method": "r²SCAN+rVV10", "program": "dft", "energy_above_hull_meV_per_atom": 24, "magnetic_order": "none"}, "run_times": {"this_property": ["r²SCAN DFPT Raman tensors and χ⁽²⁾ with their ground state (8 atoms, 96 k-points, 360-point k-mesh for the density and further k-points of its own for the field's response): 5.4 min on 16 vCPUs (AMD EPYC)."]}}